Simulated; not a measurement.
{"formula": "Ce4Te3S4", "space_group": "C2/m", "property": "relaxed structure and formation energy", "method": {"name": "r²SCAN+rVV10", "program": "dft", "known_error": "On compounds with a large volume per atom in our tests, it missed measured formation enthalpies by 0.06 eV per atom and volumes by 1.7% on average. Its competing phases and elements may have used any of our builds. Put on one zero, their energies agreed within 0.13 meV per atom in nine of ten, but about one magnetic run in fifty ended in another state."}, "notes": ["The values with spin–orbit coupling rest on a further run, with no atom moved and the spins started along c. All the others leave it out.", "The hull is built from a list of measured and predicted phases of these elements, in the same method. Most of those were relaxed by a learned potential and then loosely by DFT, which in a few left the potential's cell as it was.", "A label such as Te1 counts that element's sites, in the structure's order.", "The formation energy is relative to fcc Ce, trigonal Te and orthorhombic S₈.", "Our list of phases has no other structure of this formula, so none was compared.", "r²SCAN leaves the 4f electron of trivalent Ce at the Fermi level, which can make an insulator a metal. A partly filled 4f shell has several states in r²SCAN, and a calculation can end in one that is up to 0.1 eV per atom above the lowest.", "Beside the open 4f shell of trivalent Ce, Eu or Yb, the gap in r²SCAN+rVV10 usually opens at the 4f levels, and was 4 to 8 times too narrow in our tests on five oxides.", "r²SCAN+rVV10 can choose the wrong magnetic order, or give one to a crystal that really has none.", "The moment on Ce is the spin alone, without the orbital moment, which opposes the spin and is usually larger."], "caution": "Some of these results are doubtful; see the notes after them.", "structure": {"cell": {"a": 6.972, "b": 14.364, "c": 6.955, "beta": 101.26}, "sites": [["Ce", "8j", 0.2418, 0.3409, 0.7461], ["Te", "2a", 0, 0, 0], ["Te", "4i", 0.3704, 0, 0.6308], ["S", "4g", 0, 0.278, 0], ["S", "4h", 0, 0.216, 0.5]], "relaxed_in": "r²SCAN+rVV10", "before_relaxation": {"source": "a calculated one, made by putting other elements into a structure from the Materials Project or the Crystallography Open Database and relaxing it with the learned potential PET-OMat", "space_group": "C2/m", "cell": {"a": 6.976, "b": 14.364, "c": 6.954, "beta": 101.16}, "sites": [["Ce", "8j", 0.2404, 0.3417, 0.7448], ["Te", "2a", 0, 0, 0], ["Te", "4i", 0.3685, 0, 0.6319], ["S", "4g", 0, 0.2771, 0], ["S", "4h", 0, 0.2159, 0.5]]}}, "values": {"formation_energy_eV_per_atom": -1.994, "energy_above_hull_meV_per_atom": 26, "cohesive_energy_eV_per_atom": 5.38, "band_gap_eV": 0.6, "gap_is_direct": false, "least_direct_gap_eV": 0.62, "density_g_per_cm3": 5.21, "volume_Å3_per_atom": 31.05, "magnetic_order": "antiferromagnetic", "kind_of_order_is_decided_in_this_method": false, "net_moment_μB_per_formula_unit": 0.0, "formation_energy_with_spin_orbit_eV_per_atom": -1.988, "band_gap_with_spin_orbit_eV": 0.57, "dimensions_of_bonding": 3, "is_polar": false, "nearest_neighbours_Å": {"Ce–S": 2.8, "Te–Te": 2.8, "Ce–Te": 3.22}, "neighbours": {"Ce": "4 S at 2.80 to 2.84 Å and 3 Te (1 at 3.22, 1 at 3.43 and 1 at 3.45 Å)", "Te1": "4 Ce at 3.22 Å", "Te2": "1 Te at 2.80 Å and 4 Ce (2 at 3.43 and 2 at 3.45 Å)", "S1": "4 Ce (2 at 2.82 and 2 at 2.83 Å)", "S2": "4 Ce (2 at 2.80 and 2 at 2.84 Å)"}, "lowest_mixture_of_other_formulas": [{"formula": "Ce2S3", "space_group": "Pnma", "share_of_atoms": 0.606, "formation_energy_eV_per_atom": -2.417, "structure_is_from": "the Materials Project"}, {"formula": "Ce10Te19", "space_group": "P4_2/n", "share_of_atoms": 0.24, "formation_energy_eV_per_atom": -1.563, "structure_is_from": "the Materials Project"}, {"formula": "CeTe3", "space_group": "Cmcm", "share_of_atoms": 0.154, "formation_energy_eV_per_atom": -1.173, "structure_is_from": "the Materials Project"}], "energy_above_that_mixture_meV_per_atom": 26}, "notes_on_the_results": {"notes": ["DFT reaches this structure both by itself and after a learned potential has taken the relaxation's first steps. No distortion of lower symmetry was looked for, except any that an order of spins or orbitals brings, so the crystal may be unstable against one.", "The lowest orders that were compared lie within 1 meV per magnetic atom of each other, so in this method the crystal would order only below about 10 K, if at all, unless other pairs of spins couple more strongly.", "Through its 3 Te and 4 S, Ce shares faces with 2 Ce, edges with 6 Ce, and corners with 3 Ce.", "The relaxed crystal is itself among the listed phases, one built by analogy with a form of Dy₄Te₃S₄.", "The magnetic order is undecided, since the lowest states are too close to rank with confidence.", "The gap depends on the order: in r²SCAN+rVV10 and on the same k-points, another state, with a net moment of 4.0 μB per formula unit, has a gap that is 0.11 eV narrower.", "The band gap is indirect, from Γ to a point near k = (0.25, 1, −0.26). The least direct gap lies at a point near k = (0.24, 1, −0.26). Here k is in the reciprocal axes of the conventional cell."]}, "run_times": {"relaxation_and_ground_state": ["The learned potential PET-MAD, first guess at the structure, which DFT may not use (11 atoms): 13 s on 4 vCPUs (AMD EPYC).", "r²SCAN+rVV10 single point, 2 runs (11 atoms, 32 k-points, spin-polarised): 7.7 to 11 min each on 4 vCPUs.", "r²SCAN+rVV10 single point (11 atoms, 192 k-points, spin-polarised): 2.3 min on one H100 GPU.", "r²SCAN+rVV10 single point, 20 runs (spin-polarised): from 46 s (22 atoms, 40 k-points, light settings) to 11 min (11 atoms, 135 k-points) on 16 vCPUs, summing to 94 min.", "r²SCAN+rVV10 single point (44 atoms, 16 k-points, spin-polarised, light settings): 30 min on 32 vCPUs (Intel Xeon).", "r²SCAN+rVV10 relaxation, with its SCF unconverged (11 atoms, 135 k-points, spin-polarised): 26 s on one H100 GPU.", "r²SCAN+rVV10 relaxation, with its SCF unconverged (11 atoms, 32 k-points, spin-polarised): 7.5 min on 4 vCPUs (Intel Xeon Platinum 8488C).", "r²SCAN+rVV10 relaxation (11 atoms, 135 k-points, spin-polarised, 8 steps): 3.9 min on one H100 GPU.", "r²SCAN+rVV10 relaxation (11 atoms, 32 k-points, spin-polarised, 4 steps): 4.5 min on 16 vCPUs (AMD EPYC).", "r²SCAN+rVV10 single point (11 atoms, 60 k-points, light settings): 14 s on 4 vCPUs (Intel Xeon).", "r²SCAN+rVV10 single point, 3 runs (11 atoms, spin-polarised): from 24 s (60 k-points, light settings) to 1.8 min (135 k-points) on 16 vCPUs (Intel Xeon), summing to 2.6 min.", "r²SCAN+rVV10 single point, with its SCF unconverged (11 atoms, 135 k-points, spin-polarised): 7.0 min on 4 vCPUs (Intel Xeon 6975P-C).", "r²SCAN+rVV10 single point with band energies, 4 runs (11 atoms, spin-polarised): from 4.3 min (36 k-points, bands at 12 k-points) to 14 min (135 k-points, bands at 111 k-points) on 16 vCPUs (Intel Xeon), summing to 39 min.", "r²SCAN+rVV10+SOC single point with band energies (11 atoms, 36 k-points, bands at 12 k-points): 24 min on 16 vCPUs (Intel Xeon).", "Together these used 62 vCPU-hours and 6.7 min of an H100."]}}